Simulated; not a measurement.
{"formula": "EuYAuTe3", "space_group": "Cmcm", "property": "magnetic ground state among collinear orders", "method": {"name": "r²SCAN+rVV10", "program": "dft", "known_error": "On compounds whose moments are Eu's in our tests, it told rightly whether a magnet has a net moment or is an antiferromagnet in 40 of 65, gave a net moment to 25 of the 51 antiferromagnets, and gave moments to all 6 that have no magnetic order. Its competing phases and elements may have used any of our builds. Put on one zero, their energies agreed within 0.13 meV per atom in nine of ten, but about one magnetic run in fifty ended in another state."}, "notes": ["The moments are spins alone, and a site's is that within a sphere whose radius is about 0.4 of its atom's shortest bond.", "The values with spin–orbit coupling rest on a further run, with no atom moved and the spins started along c. All the others leave it out.", "r²SCAN can make the volume of a compound of divalent Eu 5% too small.", "r²SCAN puts europium's filled 4f states too high, so the real gap may be much wider than r²SCAN's.", "The ground state's two gaps alone don't show whether spin–orbit coupling has inverted the bands.", "With spin–orbit coupling a gap in r²SCAN+rVV10 is usually too narrow, unless the bands are inverted, so it needn't be nearer the real one than the gap without."], "caution": "Some of these results are doubtful; see the notes after them.", "values": {"magnetic_order": "ferromagnetic", "kind_of_order_is_decided_in_this_method": false, "net_moment_μB_per_formula_unit": 7.0, "magnetisation_T": 0.46, "site_moments_μB": {"Eu": 6.93}, "with_spin_orbit": {"sizes_of_spin_moments_μB": {"Eu": 6.9}, "net_spin_moment_μB_per_formula_unit": 6.98}, "without_it_on_the_same_k_points": {"sizes_of_spin_moments_μB": {"Eu": 6.93}, "net_spin_moment_μB_per_formula_unit": 7.0}, "list_of_orders": [{"order": "parallel spins", "energy_meV_per_magnetic_atom": 0}, {"order": "spins opposed in none of the Eu–Eu pairs at 4.32 Å, none at 6.06 Å and all at 7.55 Å", "energy_meV_per_magnetic_atom": 0.8}, {"order": "spins opposed in none of the Eu–Eu pairs at 4.32 Å, half at 6.06 Å and none at 7.55 Å", "energy_meV_per_magnetic_atom": 0.8}, {"order": "spins opposed in none of the Eu–Eu pairs at 4.32 Å, half at 6.06 Å and all at 7.55 Å", "energy_meV_per_magnetic_atom": 1.2}, {"order": "spins opposed in all of the Eu–Eu pairs at 4.32 Å, half at 6.06 Å and half at 7.55 Å", "energy_meV_per_magnetic_atom": 3.7}]}, "structure": {"cell": {"a": 4.321, "b": 14.478, "c": 11.292}, "sites": [["Eu", "4c", 0, 0.2342, 0.25], ["Y", "4a", 0, 0, 0], ["Au", "4c", 0, 0.5323, 0.25], ["Te", "4c", 0, 0.9085, 0.25], ["Te", "8f", 0, 0.3536, 0.5559]], "relaxed_in": "r²SCAN+rVV10", "starting_structure": "a calculated one from the Alexandria database"}, "ground_state": {"method": "r²SCAN+rVV10", "program": "dft", "energy_above_hull_meV_per_atom": 14}, "notes_on_the_results": {"notes": ["By their coarse meshes of k-points, the list's energies can be several meV off.", "The magnetic order is undecided, since the lowest states are too close to rank with confidence. One of them has opposed spins and no net moment, and the values are for another.", "This is the lowest state found from seven collinear starts. The list's distances and energies, per Eu, are from rougher runs with fewer k-points, on the structure relaxed from parallel spins. With the full k-points, and relaxed only where that promised a gain, the best other state lies 0.8 meV per Eu higher. The gap depends on the order: in r²SCAN+rVV10 and on the same k-points, another state, with opposed spins and no net moment, has a gap that is 0.13 eV wider. The list leaves out further states, from +1.6 up."]}}